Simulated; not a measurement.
{"formula": "SrNi5Si2", "space_group": "Immm", "property": "Bader charges", "method": {"name": "r²SCAN, with Bader's analysis of the density", "program": "our DFT code", "known_error": "In our tests on over 100 crystals, our DFT code's and VASP's mean charges of an element differed by 0.01 e in the median, and by about 0.3 e at most, in perchlorates, where our DFT code's match a calculation with all the electrons."}, "notes": ["A Bader charge is not an oxidation state: in a salt it's usually smaller, and in an alloy it also counts how the atoms share the space.", "Our own script averages the atoms' charges, and gives any maximum of the density on a bond between two like atoms of a non-metal or metalloid to those atoms.", "Electrons between the atoms, as in an electride, count as an atom's unless the density has a maximum there."], "structure": {"cell": {"a": 3.631, "b": 6.557, "c": 9.4}, "sites": [["Sr", "2a", 0, 0, 0], ["Ni", "2d", 0.5, 0, 0.5], ["Ni", "8l", 0, 0.1857, 0.3422], ["Si", "4j", 0.5, 0, 0.2635]], "relaxed_in": "r²SCAN", "starting_structure": "a calculated one from the Alexandria database"}, "values": {"mean_charges_e": {"Sr": 1.32, "Ni": -0.37, "Si": 0.26}, "mean_basin_volumes_Å3": {"Sr": 16.5, "Ni": 13.9, "Si": 12.8}}, "ground_state": {"method": "r²SCAN", "program": "our DFT code", "energy_above_hull_meV_per_atom": 79, "magnetic_order": "none"}, "run_times": {"this_property": ["Our DFT code, r²SCAN single point with Bader charges (8 atoms, 864 k-points): 47 s on 4 vCPUs (AMD EPYC)."]}}